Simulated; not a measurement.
{"formula": "Zr4MoAu3", "space_group": "P4/mmm", "property": "relaxed structure and formation energy", "method": {"name": "r²SCAN", "program": "our DFT code", "known_error": "On alloys and other crystals with few anions or none in our tests, it missed measured formation enthalpies by 0.05 eV per atom and volumes by 1.5% on average. Its competing phases and elements may have used any of our builds. Put on one zero, their energies agreed within 0.13 meV per atom in nine of ten, but about one magnetic run in fifty ended in another state."}, "notes": ["A learned potential took the relaxation's first steps, and DFT finished it. No distortion of lower symmetry was looked for, except any that an order of spins or orbitals brings, so the crystal may be unstable against one.", "The values with spin–orbit coupling rest on a further run, with no atom moved and the spins started along c. All the others leave it out. In our tests on six compounds, our DFT code and VASP differed by 0.01 eV per atom on average in the coupling's effect on the formation energy.", "The hull is built from a list of measured and predicted phases of these elements, in the same method. Most of those were relaxed by a learned potential and then loosely by DFT, which in a few left the potential's cell as it was.", "In our tests the cohesive energies of 22 transition metals missed by 0.4 eV per atom on average, and a compound carries its elements' errors in proportion.", "The states at the Fermi level are averaged over about 0.1 eV.", "A label such as Zr1 counts that element's sites, in the structure's order.", "The formation energy is relative to ω-Zr (lower in r²SCAN than its usual form), bcc Mo and fcc Au.", "Our list of phases has no other structure of this formula, so none was compared.", "r²SCAN can give a metal moments that are too large, or that the real one lacks, and can choose the wrong order."], "caution": "Some of these results are doubtful; see the notes after them.", "values": {"formation_energy_eV_per_atom": -0.431, "energy_above_hull_meV_per_atom": 53, "cohesive_energy_eV_per_atom": 5.26, "band_gap_eV": 0.0, "states_at_fermi_level_per_eV_per_atom": 0.85, "unenhanced_sommerfeld_coefficient_mJ_per_K2_per_mol_of_atoms": 2.0, "density_g_per_cm3": 11.12, "volume_Å3_per_atom": 19.62, "magnetic_order": "antiferromagnetic", "kind_of_order_is_decided_in_this_method": false, "net_moment_μB_per_formula_unit": 0.0, "formation_energy_with_spin_orbit_eV_per_atom": -0.456, "band_gap_with_spin_orbit_eV": 0.0, "states_at_fermi_level_with_spin_orbit_per_eV_per_atom": 0.82, "dimensions_of_bonding": 3, "is_polar": false, "nearest_neighbours_Å": {"Zr–Mo": 2.86, "Zr–Au": 2.95}, "neighbours": {"Zr1": "4 Mo at 2.86 Å, 4 Au at 2.95 Å and 6 Zr (1 at 3.17, 4 at 3.37 and 1 at 3.56 Å)", "Zr2": "8 Au (4 at 2.97 and 4 at 2.99 Å) and 6 Zr (4 at 3.37, 1 at 3.56 and 1 at 3.57 Å)", "Mo": "8 Zr at 2.86 Å, 2 Au at 3.33 Å and 4 Mo at 3.37 Å", "Au1": "8 Zr at 2.97 Å and 4 Au at 3.37 Å", "Au2": "8 Zr (4 at 2.95 and 4 at 2.99 Å), 1 Mo at 3.33 Å and 4 Au at 3.37 Å"}, "lowest_mixture_of_other_formulas": [{"formula": "ZrAu", "space_group": "P4/nmm", "share_of_atoms": 0.625, "formation_energy_eV_per_atom": -0.599, "structure_is_by_analogy": true}, {"formula": "Zr2Au", "space_group": "I4/mmm", "share_of_atoms": 0.188, "formation_energy_eV_per_atom": -0.452, "structure_is_from": "the Materials Project"}, {"formula": "ZrMo2", "space_group": "Fd-3m", "share_of_atoms": 0.188, "formation_energy_eV_per_atom": -0.13, "structure_is_from": "the Materials Project"}], "energy_above_that_mixture_meV_per_atom": 53}, "structure": {"cell": {"a": 3.366, "c": 13.855}, "sites": [["Zr", "2g", 0, 0, 0.1142], ["Zr", "2g", 0, 0, 0.3712], ["Mo", "1c", 0.5, 0.5, 0], ["Au", "1d", 0.5, 0.5, 0.5], ["Au", "2h", 0.5, 0.5, 0.2403]], "relaxed_in": "r²SCAN", "before_relaxation": {"source": "a calculated one from the Alexandria database", "space_group": "P4/mmm", "cell": {"a": 3.358, "c": 14.107}, "sites": [["Zr", "2g", 0, 0, 0.113], ["Zr", "2g", 0, 0, 0.3705], ["Mo", "1c", 0.5, 0.5, 0], ["Au", "1d", 0.5, 0.5, 0.5], ["Au", "2h", 0.5, 0.5, 0.2403]]}}, "notes_on_the_results": {"notes": ["The magnetic order is undecided, since the lowest states are too close to rank with confidence."]}, "run_times": {"relaxation_and_ground_state": ["The learned potential PET-MAD, first guess at the structure, which DFT may not use (8 atoms): 9 s on 4 vCPUs (AMD EPYC).", "Our DFT code, r²SCAN single point, 7 runs: from 11 s (8 atoms, 256 k-points, light settings) to 43 s (8 atoms, 576 k-points, spin-polarised) on 4 vCPUs (AMD EPYC), summing to 3.0 min.", "Our DFT code, r²SCAN single point, 5 runs (spin-polarised): from 17 s (16 atoms, 128 k-points, light settings) to 44 s (32 atoms, 64 k-points, light settings) on 16 vCPUs (AMD EPYC), summing to 2.3 min.", "Our DFT code, r²SCAN relaxation, 2 runs (spin-polarised): 25 s (8 atoms, 256 k-points, 8 steps) and 31 s (16 atoms, 128 k-points, 6 steps) on 16 vCPUs (AMD EPYC).", "Our DFT code, r²SCAN single point, 4 runs (16 atoms, 128 k-points, spin-polarised, light settings): 61 to 73 s each on 4 vCPUs (AMD EPYC), summing to 4.4 min.", "Our DFT code, r²SCAN single point, 2 runs (16 atoms, 128 k-points, spin-polarised, light settings): 55 to 65 s each on 16 vCPUs (AMD EPYC).", "Our DFT code, r²SCAN single point with band energies (16 atoms, 288 k-points, bands at 100 k-points, spin-polarised): 48 s on 16 vCPUs (AMD EPYC).", "Our DFT code, r²SCAN single point with density of states (16 atoms, 98 k-points, 784-point k-mesh for the density of states, spin-polarised): 28 s on 16 vCPUs (AMD EPYC).", "Our DFT code, r²SCAN+SOC single point with density of states (16 atoms, 98 k-points, 784-point k-mesh for the density of states): 96 s on 16 vCPUs (AMD EPYC).", "Together these used 2.7 vCPU-hours."]}}